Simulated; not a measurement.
{"step": "cyclo[C(CC)CHCHCHCHCH]* + O* → cyclo[C(CC)CCHCHCHCH]* + OH*", "face": "Ru(10-15)", "about": "Part of a network of reactions for the thermal atomic layer deposition of Ru on itself. The slab was cut from the crystal at rev-vdW-DF2's lattice (a = 2.711, c = 4.276 Å), and is 7.2 Å thick, with its lowest 50% of atoms held. It has narrow (0001) terraces, between steps of both close-packed sorts. In rev-vdW-DF2's tests of this slab with Cl, CO and an adatom, a finer k-mesh than the energies' moved an energy of adsorption by up to 0.01 eV (0.6%), a wider cell (where the site was the same) by 0.01 eV (0.6%), and more held layers by 0.13 eV (7.0%), where the percentages are of those energies' mean size.", "method": "Plane-wave PAW DFT in our DFT code. rev-vdW-DF2 made the structures and vibrations, from starts that learned potentials proposed, and r²SCAN+rVV10, optB88-vdW and RPBE are single points on those structures. optB88-vdW is close kin to rev-vdW-DF2, so their agreement shows little, and RPBE has no dispersion, so it binds large fragments too weakly. A star marks what is adsorbed. Each fragment is alone in its cell on a clean face, where a film that grows is crowded and rough. Energies are electronic, with no zero-point energy unless they say so. The slab is Ru80, with its lowest 40 atoms held, in a cell of 1.35 nm² by 22.5 Å, with a dipole correction. Its k-mesh is 2×2 shifted for structures and 3×3 for energies, which are extrapolated from a Gaussian smearing of 0.2 eV. Each energy had a search for lower electronic states. rev-vdW-DF2's also tested for a magnet, and the other methods have spin only where it found one. Wavenumbers are with the slab held still, so by the reduced mass the stretch of a bond to one of its atoms is too low, by up to about half where that atom is much the lighter. Reactants and products are each at their lowest found, and apart, from runs that aren't among those timed here. Atoms count as bonded within 1.22 times the sum of their covalent radii plus 0.1 Å, and hollows of different stacking aren't told apart.", "search": "The learned potential PET-MAD began 18 scans and 40 guesses with the bonds half made, and refined the lowest, which it also tried at 24 other places. Another learned potential climbed from 32 copies of the lowest tops. DFT tried 2 of the lowest paths, and a lower one may exist. Moves between sites and conformers are taken to be faster than the step. One calculator jumped between all these structures, which is the likely cause of any warning on its trajectory's energy.", "known_errors": ["Against 15 barriers of small molecules on Ru, Rh, Ir and NiAl, derived from measurements (three are those of functionals that match molecular beams, one of them RPBE), the mean absolute error was 0.41 eV (46% of the mean size) in rev-vdW-DF2, 0.50 (55%) in r²SCAN+rVV10, 0.35 (39%) in optB88-vdW and 0.16 (18%) in RPBE. On average rev-vdW-DF2 put the 7 from the gas 0.56 eV (77%) too low, the 5 splittings on the surface 0.29 eV (31%) too low and the 3 recombinations 0.28 eV (22%) too high. In rev-vdW-DF2, 29 differences between them of over 0.2 eV (0.87 on average) were 58% off, and 86% had the right sign. So rev-vdW-DF2 missed our pass mark (0.2 eV and 25%, with differences under 50% off and 85% right in sign). RPBE met it. Trends between faces are barely tested. No measured case had a halogen, a precursor or a large ligand, or was on Mo or a silicide.", "A random 162 steps were searched again on PET-MAD alone, about three times as hard and from another seed. In rev-vdW-DF2 its top was over 0.1 eV lower (about 14% of a typical barrier) in 24, and that much higher in 11. Only 10 of the lower ones were converged saddles that lead to the products, and those were at most 0.5 eV lower.", "As a test of the program alone, VASP made r²SCAN+rVV10 single points on the same structures for 1099 steps of smaller fragments without spin. Its barriers differed from our DFT code's by a mean 0.004 eV (0.6% of their mean size), and by at most 0.03."], "outcome": "The top is a saddle that was converged on DFT's forces, with a negative curvature along its mode. DFT relaxations from its two sides gave the structures before and after it. Those could stop at 0.05 eV/Å, so either may be a shelf and no true minimum.", "top_above_the_reactants_eV": {"rev-vdW-DF2": 1.57, "r²SCAN+rVV10": 1.7, "optB88-vdW": 1.55, "RPBE": 1.67, "range": "0.15 eV, 9% of their mean size (0.15 eV without RPBE)"}, "reaction_energy_eV": {"rev-vdW-DF2": 0.43, "r²SCAN+rVV10": 0.42, "optB88-vdW": 0.43, "RPBE": 0.46, "range": "0.04 eV, 9% of their mean size (0.01 eV without RPBE)", "signs": "agree"}, "rates": {"about": "By transition-state theory, at kT/h over the highest in free energy of the top and the two sides, with no tunnelling, diffusion or count of equivalent paths. Where two fragments meet, a constant is per site, and is to be multiplied by both coverages. The adsorbate's atoms vibrate harmonically on a rigid slab, with imaginary modes and those under 50 cm⁻¹ raised to that, which understates the entropy of what is loosely bound.", "°C": [200, 300, 400], "forward": {"rev-vdW-DF2_zero_point_change_to_the_top_eV": -0.17, "rev-vdW-DF2_prefactor_over_the_top_at_300_°C_per_s": "8.2e+12", "log10_rate_constant_per_s": {"rev-vdW-DF2": [-2.1, 0.6, 2.5], "r²SCAN+rVV10": [-3.4, -0.5, 1.5], "optB88-vdW": [-1.8, 0.8, 2.6], "RPBE": [-3.1, -0.3, 1.7], "range": [1.6, 1.3, 1.1], "range_without_RPBE": [1.6, 1.3, 1.1]}}, "backward": {"rev-vdW-DF2_zero_point_change_to_the_top_eV": -0.16, "rev-vdW-DF2_prefactor_over_the_top_at_300_°C_per_s": "5.2e+12", "log10_rate_constant_per_s": {"rev-vdW-DF2": [2.3, 4.1, 5.4], "r²SCAN+rVV10": [0.7, 2.8, 4.3], "optB88-vdW": [2.4, 4.3, 5.5], "RPBE": [1.5, 3.5, 4.9], "range": [1.7, 1.5, 1.2], "range_without_RPBE": [1.7, 1.5, 1.2]}}}, "in_rev-vdW-DF2": {"apart": {"cyclo[C(CC)CHCHCHCHCH]*": "C to 4 Ru; C to 2 Ru; C to 1 Ru (×4)", "O*": "O to 2 Ru", "cyclo[C(CC)CCHCHCHCH]*": "C to 2 Ru (×3); C to 1 Ru (×5)", "OH*": "O to 2 Ru"}, "along_the_path": {"before": {"eV_against_the_top_on_the_structures_mesh": -1.24, "parting_C12–H13_Å": 1.1, "forming_H13–O14_Å": 2.7, "bonded": "C to 3 Ru; C to 2 Ru; C to 1 Ru (×6); O to 2 Ru"}, "top": {"eV_against_the_top_on_the_structures_mesh": 0.0, "parting_C12–H13_Å": 1.47, "forming_H13–O14_Å": 1.24, "bonded": "C to 3 Ru; C to 2 Ru; C to 1 Ru (×4); O to 2 Ru"}, "after": {"eV_against_the_top_on_the_structures_mesh": -1.04, "parting_C12–H13_Å": 3.41, "forming_H13–O14_Å": 0.98, "bonded": "C to 2 Ru (×3); C to 1 Ru (×5); O to 2 Ru"}}, "at_the_top": {"bonds_to_the_slab_Å": {"C1–Ru(s)": [2.02, 2.02, 2.36], "C2–Ru(s)": [2.09, 2.21], "C4–Ru(s)": [2.2], "C6–Ru(s)": [2.29], "C8–Ru(s)": [2.26], "C12–Ru(s)": [2.18], "O14–Ru(s)": [2.02, 2.04]}, "own_bonds_Å": {"C1–C2": 1.42, "C2–C3": 1.44, "C3–C4": 1.47, "C4–C6": 1.44, "C6–C8": 1.44, "C8–C10": 1.45, "C3–C12": 1.44, "C10–C12": 1.42, "H13–O14": 1.24}, "bader_charge_e": -1.8, "bader_charges_e": {"C1": -0.5, "C2": -0.25, "C3": -0.02, "C4": -0.13, "C6": -0.11, "C8": -0.11, "C10": -0.08, "C12": -0.27, "O14": -0.94}, "work_function_eV": {"clean": 4.87, "with_it": 4.67}, "d_band_centre_of_the_bonded_atoms_when_clean_eV": -1.42, "largest_move_of_a_slab_atom_Å": 0.1, "wavenumbers_cm-1": "1578i 89 154 181 230 270 286 298 307 358 408 439 463 503 509 541 589 621 668 732 747 787 818 851 922 942 1002 1103 1119 1146 1156 1216 1271 1296 1339 1341 1371 1415 2868 2992 3010 3075", "structure_Å": "C1 0.00 0.00 0.13; C2 -0.96 -0.96 0.52; C3 -0.50 -2.18 1.13; C4 0.87 -2.17 1.67; H5 1.15 -1.31 2.30; C6 1.51 -3.43 1.93; H7 2.37 -3.46 2.60; C8 0.84 -4.66 1.60; H9 1.20 -5.59 2.04; C10 -0.56 -4.60 1.24; H11 -1.12 -5.55 1.33; C12 -1.28 -3.39 1.09; H13 -2.71 -3.42 1.44; O14 -3.95 -3.53 1.49; Ru(s) -0.57 1.01 -1.52; Ru(s) -0.27 -1.76 -1.41; Ru(s) 1.63 1.17 -0.11; Ru(s) -2.65 -0.66 -0.66; Ru(s) 2.03 -1.56 -0.09; Ru(s) 2.29 -4.24 -0.08; Ru(s) -2.33 -3.38 -0.82; Ru(s) -4.57 -2.24 0.08; Ru(s) -4.29 -4.93 0.05"}}, "run_times": ["a search for a fragment's poses with the learned potential PET-MAD (93 atoms): 886 s on 16 vCPUs (AMD EPYC).", "a search for a step's saddles with the learned potential PET-MAD (94 atoms): 1,446 s on 16 vCPUs (AMD EPYC).", "rev-vdW-DF2 search for a saddle and its ends in our DFT code, with the learned potential PET-MAD choosing the steps, 2 runs (94 atoms): 766 to 1,269 s each on 16 vCPUs (AMD EPYC, Intel Xeon).", "rev-vdW-DF2 relaxation of a slab in our DFT code (80 atoms): 45 s on 16 vCPUs (AMD EPYC).", "rev-vdW-DF2 single point on a slab in our DFT code, with a search for lower electronic states, 3 runs (80 to 94 atoms): 29 to 631 s each on 16 vCPUs (AMD EPYC).", "r²SCAN+rVV10 single point on a slab in our DFT code, with a search for lower electronic states, 2 runs (80 to 94 atoms): 156 to 336 s each on 16 vCPUs (AMD EPYC).", "optB88-vdW single point on a slab in our DFT code, with a search for lower electronic states, 2 runs (80 to 94 atoms): 54 to 87 s each on 16 vCPUs (AMD EPYC).", "RPBE single point on a slab in our DFT code, with a search for lower electronic states, 2 runs (80 to 94 atoms): 37 to 70 s each on 16 vCPUs (AMD EPYC).", "searches for saddles and their ends with a learned potential, and not DFT (94 atoms): 32 s on one shared H100.", "rev-vdW-DF2 force constants of an adsorbate by finite differences in our DFT code, 3 runs (94 atoms): 609 to 2,587 s each on 16 vCPUs (AMD EPYC, Intel Xeon)."]}